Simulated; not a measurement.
{"formula": "Na2HF", "space_group": "R-3m", "property": "relaxed structure and formation energy", "method": {"name": "r²SCAN", "program": "dft", "known_error": "On compounds other than oxides and halides in our tests, it missed measured formation enthalpies by 0.06 eV per atom and volumes by 1.6% on average. Its competing phases and elements may have used any of our builds. Put on one zero, their energies agreed within 0.13 meV per atom in nine of ten, but about one magnetic run in fifty ended in another state."}, "notes": ["A learned potential took the relaxation's first steps, and DFT finished it. No distortion of lower symmetry was looked for, except any that an order of spins or orbitals brings, so the crystal may be unstable against one.", "The hull is built from a list of measured and predicted phases of these elements, in the same method. Most of those were relaxed by a learned potential and then loosely by DFT, which in a few left the potential's cell as it was.", "The formation energy leaves out zero-point energy, which matters with so much hydrogen.", "The formation energy is relative to bcc Na, H₂ molecules and F₂ molecules.", "Our list of phases has no other structure of this formula, so none was compared.", "The gap in r²SCAN is typically 20 to 30% too narrow, by our tests."], "values": {"formation_energy_eV_per_atom": -1.613, "energy_above_hull_meV_per_atom": 6, "cohesive_energy_eV_per_atom": 2.96, "band_gap_eV": 4.13, "gap_is_direct": false, "least_direct_gap_eV": 5.64, "density_g_per_cm3": 2.14, "volume_Å3_per_atom": 12.82, "magnetic_order": "none", "dimensions_of_bonding": 3, "is_polar": false, "nearest_neighbours_Å": {"Na–F": 2.32, "Na–H": 2.36}, "neighbours": {"Na": "3 F at 2.32 Å and 3 H at 2.36 Å [NaF₃H₃ octahedron]", "H": "6 Na at 2.36 Å", "F": "6 Na at 2.32 Å"}, "shortest_distances_of_other_pairs_Å": {"Na–Na": 3.26}, "lowest_mixture_of_other_formulas": [{"formula": "NaF", "space_group": "Fm-3m", "share_of_atoms": 0.5, "formation_energy_eV_per_atom": -2.951, "structure_is_from": "the Materials Project"}, {"formula": "NaH", "space_group": "Fm-3m", "share_of_atoms": 0.5, "formation_energy_eV_per_atom": -0.288, "structure_is_from": "the Materials Project"}], "energy_above_that_mixture_meV_per_atom": 6}, "structure": {"cell": {"a": 3.309, "c": 16.222}, "sites": [["Na", "6c", 0, 0, 0.2479], ["H", "3a", 0, 0, 0], ["F", "3b", 0, 0, 0.5]], "relaxed_in": "r²SCAN", "before_relaxation": {"source": "a calculated one from the Alexandria database", "space_group": "R-3m", "cell": {"a": 3.36, "c": 16.454}, "sites": [["Na", "6c", 0, 0, 0.2487], ["H", "3a", 0, 0, 0], ["F", "3b", 0, 0, 0.5]]}}, "notes_on_the_results": {"notes": ["Through its 3 H and 3 F, Na shares edges with 12 Na, and corners with 6 Na (Na–F/H–Na 180°).", "The relaxed crystal is itself among the listed phases, one from Alexandria.", "No moments survive from a start with parallel spins.", "The band gap is indirect, from a point near k = (0.33, 0.33, 0) to the zone-boundary point k = (0, 0, 1.5). The least direct gap lies at the zone-boundary point k = (0.5, 0, 0.5). Here k is in the reciprocal axes of the conventional cell."]}, "run_times": {"relaxation_and_ground_state": ["The learned potential PET-MAD, first guess at the structure, which DFT may not use (4 atoms): 10 s on 4 vCPUs (AMD EPYC).", "r²SCAN single point, 2 runs (4 atoms): 4 s (196 k-points, spin-polarised) and 5 s (864 k-points) on 4 vCPUs (Intel Xeon).", "r²SCAN relaxation (4 atoms, 196 k-points, 6 steps): 5 s on 4 vCPUs (Intel Xeon).", "r²SCAN single point with band energies, 3 runs (4 atoms, 196 k-points): from 4 s (bands at 44 k-points) to 6 s (bands at 151 k-points) on 4 vCPUs (Intel Xeon), summing to 14 s.", "Together these used 2.5 vCPU-minutes."]}}